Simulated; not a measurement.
{"series": "Core levels of the products of the adsorption of fluorinating gases on fluorinated monoclinic HfO₂(-111), with 18.3 F per nm²", "what_changes": "the gas", "about": "These values are gathered from the members' own records, and the series may have further members that aren't given here. A pair of members is compared in the methods that have both. The methods disagree on it if two put it in opposite orders, each by more than any stated margin, and it's otherwise too close to tell if one is within that margin. Signs are counted likewise. A percentage is null where the mean size is within the margin. Agreement between methods doesn't show that they're right.", "quantities": [{"quantity": "F 1s binding energy from the clean face's vacuum level, in eV", "methods_and_checks": ["Plane-wave PAW DFT in VASP 6.6.1, as the difference of total energies with and without a core hole, corrected on a surface for the hole's periodic images. Each functional takes the same structure, which r²SCAN+rVV10 in our DFT code relaxed, mostly from a learned potential's proposal. Each element's binding energies are tied to one measured line, so the functionals' agreement on their size shows little, and it's their changes between members that test them. The runs have a frozen core, and on our test molecules r²SCAN's 2p shifts of Al, Si, P and S were on average 6 to 7% larger than all-electron PySCF's, by up to 0.6 eV, and some metals' were off by as large a share or more. A small shift whose initial- and final-state parts nearly cancel can be off by a larger one. A member with unlike atoms of an element gives the sort that its note names. Unless the quantity names an element, that atom can be of another element from one member to the next, as the one that binds comes first. Outside metals each face has its own zero, its vacuum level, so a change of binding energy between faces includes that of their potentials, and spectra wouldn't show it as it stands. Members can differ in their site and coverage, and their own records have the known errors."], "members": [{"member": "F2", "note": "1s of F, bonded to 2 Hf of the surface; its sort is unchecked against measurements", "r²SCAN": 692.68, "HSE06": 692.73, "PBEsol": 692.52}, {"member": "SF4", "note": "1s of F, bonded to Hf of the surface; its sort is unchecked against measurements", "r²SCAN": 691.49, "HSE06": 691.46, "PBEsol": 691.43}], "agreement": {"margin": 0.1, "all methods": {"on_each_member's_sign": {"agree": 2, "disagree": 0}, "on_each_pair's_order": {"agree": 1, "disagree": 0}}, "HSE06 against r²SCAN": {"on_each_member's_sign": {"agree": 2, "disagree": 0}, "on_each_pair's_order": {"agree": 1, "disagree": 0}, "mean_difference": 0.01, "mean_absolute_difference_as_percent_of_the_mean_size": 0.0, "mean_absolute_difference_in_changes_between_members_as_percent_of_their_mean_size": 6.7}, "PBEsol against r²SCAN": {"on_each_member's_sign": {"agree": 2, "disagree": 0}, "on_each_pair's_order": {"agree": 1, "disagree": 0}, "mean_difference": -0.11, "mean_absolute_difference_as_percent_of_the_mean_size": 0.0, "mean_absolute_difference_in_changes_between_members_as_percent_of_their_mean_size": 8.4}}}, {"quantity": "shift of the named atom's line from the free molecule's, in eV", "methods_and_checks": ["Plane-wave PAW DFT in VASP 6.6.1, as the difference of total energies with and without a core hole, corrected on a surface for the hole's periodic images. Each functional takes the same structure, which r²SCAN+rVV10 in our DFT code relaxed, mostly from a learned potential's proposal. Each element's binding energies are tied to one measured line, so the functionals' agreement on their size shows little, and it's their changes between members that test them. The runs have a frozen core, and on our test molecules r²SCAN's 2p shifts of Al, Si, P and S were on average 6 to 7% larger than all-electron PySCF's, by up to 0.6 eV, and some metals' were off by as large a share or more. A small shift whose initial- and final-state parts nearly cancel can be off by a larger one. A member with unlike atoms of an element gives the sort that its note names. Unless the quantity names an element, that atom can be of another element from one member to the next, as the one that binds comes first. Outside metals each face has its own zero, its vacuum level, so a change of binding energy between faces includes that of their potentials, and spectra wouldn't show it as it stands. Members can differ in their site and coverage, and their own records have the known errors."], "members": [{"member": "F2", "note": "1s of F, bonded to 2 Hf of the surface; counted from free F2's F bonded to F; its sort is unchecked against measurements", "r²SCAN": -4.06, "HSE06": -4.01, "PBEsol": -4.32}, {"member": "SF4", "note": "1s of F, bonded to Hf of the surface; counted from free SF4's F bonded to S (the mean of 4 such atoms, at 693.94 eV in r²SCAN, which lie from 692.80 to 695.08); its sort is unchecked against measurements", "r²SCAN": -2.45, "HSE06": -2.46, "PBEsol": -2.45}], "agreement": {"margin": 0.1, "all methods": {"on_each_member's_sign": {"agree": 2, "disagree": 0}, "on_each_pair's_order": {"agree": 1, "disagree": 0}}, "HSE06 against r²SCAN": {"on_each_member's_sign": {"agree": 2, "disagree": 0}, "on_each_pair's_order": {"agree": 1, "disagree": 0}, "mean_difference": 0.02, "mean_absolute_difference_as_percent_of_the_mean_size": 0.9, "mean_absolute_difference_in_changes_between_members_as_percent_of_their_mean_size": 3.7}, "PBEsol against r²SCAN": {"on_each_member's_sign": {"agree": 2, "disagree": 0}, "on_each_pair's_order": {"agree": 1, "disagree": 0}, "mean_difference": -0.13, "mean_absolute_difference_as_percent_of_the_mean_size": 4.0, "mean_absolute_difference_in_changes_between_members_as_percent_of_their_mean_size": 16.1}}}, {"quantity": "shift from the substrate's own line, of a surface atom that the species has changed, in eV", "methods_and_checks": ["Plane-wave PAW DFT in VASP 6.6.1, as the difference of total energies with and without a core hole, corrected on a surface for the hole's periodic images. Each functional takes the same structure, which r²SCAN+rVV10 in our DFT code relaxed, mostly from a learned potential's proposal. Each element's binding energies are tied to one measured line, so the functionals' agreement on their size shows little, and it's their changes between members that test them. The runs have a frozen core, and on our test molecules r²SCAN's 2p shifts of Al, Si, P and S were on average 6 to 7% larger than all-electron PySCF's, by up to 0.6 eV, and some metals' were off by as large a share or more. A small shift whose initial- and final-state parts nearly cancel can be off by a larger one. A member with unlike atoms of an element gives the sort that its note names. Unless the quantity names an element, that atom can be of another element from one member to the next, as the one that binds comes first. Outside metals each face has its own zero, its vacuum level, so a change of binding energy between faces includes that of their potentials, and spectra wouldn't show it as it stands. Members can differ in their site and coverage, and their own records have the known errors."], "members": [{"member": "F2", "note": "4f7/2 of surface Hf bonded to 5 F, and to F of the species; its sort is unchecked against measurements", "r²SCAN": 2.12, "HSE06": 2.19, "PBEsol": 2.03}, {"member": "SF4", "note": "4f7/2 of surface Hf bonded to 3 O and 4 F, and to F of the species; its sort is unchecked against measurements", "r²SCAN": 1.05, "HSE06": 1.08, "PBEsol": 1.0}], "agreement": {"margin": 0.1, "all methods": {"on_each_member's_sign": {"agree": 2, "disagree": 0}, "on_each_pair's_order": {"agree": 1, "disagree": 0}}, "HSE06 against r²SCAN": {"on_each_member's_sign": {"agree": 2, "disagree": 0}, "on_each_pair's_order": {"agree": 1, "disagree": 0}, "mean_difference": 0.05, "mean_absolute_difference_as_percent_of_the_mean_size": 3.2, "mean_absolute_difference_in_changes_between_members_as_percent_of_their_mean_size": 3.7}, "PBEsol against r²SCAN": {"on_each_member's_sign": {"agree": 2, "disagree": 0}, "on_each_pair's_order": {"agree": 1, "disagree": 0}, "mean_difference": -0.07, "mean_absolute_difference_as_percent_of_the_mean_size": 4.4, "mean_absolute_difference_in_changes_between_members_as_percent_of_their_mean_size": 3.7}}}]}